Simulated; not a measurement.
{"formula": "Cd2SiO4", "space_group": "Fddd", "property": "the volume at which its energy is least, and the bulk modulus", "method": {"name": "AFQMC on the volume, starting from the crystal as relaxed in r²SCAN", "program": "Our DFT code; VASP 6.6.1", "by_quantity": ["bulk modulus: AFQMC, under hydrostatic pressure; in a supercell of 14 atoms, carried to the infinite crystal by the RPA", "volume: AFQMC; in a supercell of 14 atoms, carried to the infinite crystal by the RPA"], "in_general": "Auxiliary-field quantum Monte Carlo (AFQMC), without a constraint, in a supercell of up to 168 electrons, carried to the infinite crystal by Hartree–Fock and the random-phase approximation (RPA). It takes three volumes, without vibrations. For twelve simple crystals its volumes lay 0.9% above the measurements in Goldzak et al. (2022) on average, and r²SCAN's 1.2%. Its bulk moduli missed by 2% (at most 8%), and r²SCAN's by 3%. Our DFT code does the random walk, with harder atomic datasets than a ground state's, at their own cutoff. VASP gives Hartree–Fock and the RPA. Our own scripts choose the supercells, extrapolate in the basis and the k-mesh, and add the parts.", "caveats": ["Our DFT code calculated the energy by auxiliary-field quantum Monte Carlo (AFQMC) at 11.32, 12.51 and 13.83 Å³ per atom, in a supercell of 14 atoms at one k-point, with a basis made from PBEsol's orbitals. VASP carried it to the infinite crystal by the random-phase approximation (RPA) on Hartree–Fock orbitals. The cell's shape changes as it does under a slight pressure in r²SCAN. At each volume, r²SCAN relaxed the atoms.", "The errors are judged from the walk's noise, and from our tests on other crystals against measurements and in larger supercells."]}, "notes": ["Our DFT code calculated the energy by auxiliary-field quantum Monte Carlo (AFQMC) at 11.32, 12.51 and 13.83 Å³ per atom, in a supercell of 14 atoms at one k-point, with a basis made from PBEsol's orbitals. VASP carried it to the infinite crystal by the random-phase approximation (RPA) on Hartree–Fock orbitals. The cell's shape changes as it does under a slight pressure in r²SCAN. At each volume, r²SCAN relaxed the atoms.", "The errors are judged from the walk's noise, and from our tests on other crystals against measurements and in larger supercells. The curve's shape is r²SCAN's: the volume takes only its slope from AFQMC, and the bulk modulus its curvature too."], "structure": {"origin_choice": 2, "cell": {"a": 6.013, "b": 9.815, "c": 11.871}, "sites": [["Cd", "16f", 0.125, 0.4407, 0.125], ["Si", "8a", 0.125, 0.125, 0.125], ["O", "32h", 0.0306, 0.2709, 0.4488]], "relaxed_in": "r²SCAN", "starting_structure": "a calculated one from the Materials Project"}, "values": {"volume_by_AFQMC_in_Å³_per_atom": 12.43, "correction_by_AFQMC_to_the_volume_in_%": -0.6, "bulk_modulus_by_AFQMC_in_GPa": 121}, "notes_on_the_results": {"notes": ["Volume by AFQMC: 12.43 ± 0.14 Å³ per atom, with the atoms at rest, which is 0.6% smaller than r²SCAN's 12.51. The difference is no more than the error, so it doesn't settle which volume is the larger.", "Bulk modulus by AFQMC: 121 ± 10 GPa, at that volume. On the same path r²SCAN gives 120 GPa, at its own volume.", "From the smallest volume to the largest, AFQMC's energy changes by 2 meV per atom, and r²SCAN's by −10. Of AFQMC's, Hartree–Fock gives −62, the RPA's correlation 81 and the walk −17.", "Found in the same way, and set against r²SCAN's, the volume with Hartree–Fock alone is about 3% larger, and with the RPA on Hartree–Fock orbitals it is about 2% smaller."], "on_the_method": {"uncertainty_of_the_calculation": {"bulk modulus": "10 GPa", "volume": "0.14 Å³ per atom"}}}, "run_times": {"this_calculation": ["Our DFT code, PBEsol ground state (14 atoms, 3×3×3 k-mesh): 3 s on 4 vCPUs (Intel Xeon).", "Our DFT code, r²SCAN relaxation in a fixed cell, 6 runs (14 atoms, 245 k-points): from 7 s (1 step) to 15 s (4 steps) on 16 vCPUs, summing to 62 s.", "Our DFT code, free-projection AFQMC energy with its PBEsol orbitals, 3 runs (14 atoms, 1 k-point, 104 correlated electrons, 338 orbitals): from 29 min (statistical error of 0.8 meV per atom) to 69 min (statistical error of 0.9 meV per atom) on 32 vCPUs, summing to 2.3 h."]}}